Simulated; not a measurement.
{"formula": "BaV6O11", "space_group": "P6_3mc", "property": "relaxed structure and ground state", "method": {"name": "optB86b-vdW", "program": "VASP 6.6.1", "in_general": "The crystal is relaxed with density functional theory in VASP, a plane-wave PAW code, using optB86b-vdW, a nonlocal van der Waals functional, with spin. DFT starts from a learned potential's guess (PET-MAD or PET-OMat) where that lies near the starting structure, and from the starting structure too where the guess goes far. A few collinear magnetic orders are tried wherever a moment survives, and the relaxation keeps the starting symmetry unless such an order lowers it. All this is at 0 K, for perfectly ordered crystals, without zero-point energy, spin–orbit coupling or a Hubbard U. VASP gives the energies, forces and stresses, and our own optimiser moves the atoms and the cell, with the stress corrected for the finite cutoff.", "caveats": ["This functional's exchange is a GGA's, which makes a magnetic insulator's gap far too narrow, or closes it. In our test rev-vdW-DF2 gave NiCl₂ 1.0 eV, where HSE06 gave 4.2.", "The ground state's runs didn't search the filling of the open d or f shell, so a state of lower energy, perhaps with a gap, may have been missed."]}, "notes": ["This functional's exchange is a GGA's, which makes a magnetic insulator's gap far too narrow, or closes it. In our test rev-vdW-DF2 gave NiCl₂ 1.0 eV, where HSE06 gave 4.2."], "structure": {"cell": {"a": 5.711, "c": 13.303}, "sites": [["Ba", "2b", "1/3", "2/3", 0], ["V", "2a", 0, 0, 0.0971], ["V", "2a", 0, 0, 0.3928], ["V", "2b", "1/3", "2/3", 0.4667], ["V", "6c", 0.4804, 0.5196, 0.7387], ["O", "2b", "1/3", "2/3", 0.3257], ["O", "2b", "1/3", "2/3", 0.6389], ["O", "6c", 0.1537, 0.8463, 0.492], ["O", "6c", 0.1693, 0.8307, 0.1636], ["O", "6c", 0.1701, 0.8299, 0.824]], "relaxed_in": "optB86b-vdW", "starting_structure": "a calculated one from the Materials Project", "before_relaxation": {"space_group": "P6_3/mmc", "cell": {"a": 5.818, "c": 13.258}, "sites": [["Ba", "2c", "1/3", "2/3", 0.25], ["V", "2d", "1/3", "2/3", 0.75], ["V", "4e", 0, 0, 0.1467], ["V", "6g", 0.5, 0, 0], ["O", "4f", "1/3", "2/3", 0.5859], ["O", "6h", 0.8505, 0.701, 0.25], ["O", "12k", 0.1703, 0.3406, 0.0788]]}}, "values": {"volume_Å3_per_atom": 10.44, "density_g_per_cm3": 5.47, "formation_energy_eV_per_atom": -2.633, "band_gap_eV": 0.0, "magnetic_order": "ferrimagnetic", "net_spin_moment_μB_per_formula_unit": 1.25, "largest_atomic_spin_moment_μB": 1.16}, "notes_on_the_results": {"notes": ["Relaxed BaV₆O₁₁: space group P6_3mc, 36 atoms in the primitive cell, 10.44 Å³ per atom, 5.47 g/cm³", "The crystal began in space group P6_3/mmc with 36 atoms in the primitive cell, and lost some of that symmetry.", "Neighbours: Ba has 12 O (3 at 2.71, 3 at 2.84 and 6 at 2.86 Å) [BaO₁₂ anticuboctahedron]. V1 and V2 have 6 O at 1.89 to 2.07 Å [VO₆ octahedron, angles 79 to 100°]. V3 has 5 O (3 at 1.81, 1 at 1.87 and 1 at 2.29 Å) [distorted VO₅ trigonal bipyramid]. V4 has 6 O at 1.91 to 2.18 Å and 2 V at 2.52 Å [VO₆ octahedron, uneven bonds, angles 80 to 99°]. O1 has 4 V (1 at 1.87 and 3 at 2.18 Å). O2 has 4 V (3 at 1.97 and 1 at 2.29 Å). O3 has 3 V (1 at 1.81, 1 at 2.01 and 1 at 2.07 Å) and 2 Ba at 2.86 Å. O4 has 3 V (1 at 1.89 and 2 at 2.01 Å) and 1 Ba at 2.71 Å. O5 has 3 V (2 at 1.91 and 1 at 1.92 Å) and 1 Ba at 2.84 Å. The shortest Ba–V distance is 3.33 Å.", "Formation energy: −2.633 eV per atom, from bcc Ba (space group Im-3m), bcc V (space group Im-3m) and O₂ molecules.", "Magnetism: ferrimagnetic, with a net moment of 1.25 μB per formula unit (μ₀M = 0.077 T). Spins are opposed in all of the V1–V2 pairs at 2.72 Å and in none of the V2–V3 pairs at 3.44 Å. The pairs that O bridges at over 140° are V–O–V at 3.73 Å (148°), all opposed. The moments within atomic spheres, whose radii are about 0.4 of each atom's shortest bond and so grow with it, are V3 0.69, V1 −0.92, V2 1.16 μB.", "This is the lowest state found from 18 collinear starts. On one structure from earlier in the search, far from the final one, rougher runs with fewer k-points give the states these energies in meV per magnetic atom, by the share of V–V pairs that are opposed: none at 2.72 Å, 2/3 at 2.86 Å, 1/3 at 3.47 Å and none at 3.57 Å (0.8 to 1.2 μB on V), −25; parallel (0.5 to 1.2 μB on V), −3.0; parallel (1.0 to 1.3 μB on V), 0; half at 2.72 Å, none at 2.86 Å, none at 3.47 Å and 1/4 at 3.57 Å (0.5 to 1.2 μB on V), +19.9; all at 2.72 Å, 2/3 at 2.86 Å, half at 3.47 Å and half at 3.57 Å (0.8 to 1.2 μB on V), +20. The order that ends lowest has all at 2.72 Å and half at 3.57 Å opposed. With each relaxed and with the full k-points, this state lies 18.0 meV per magnetic atom below parallel spins. The order that is lowest in the list ends 30 meV per magnetic atom above this one. The list leaves out further states, from +61 up. The atoms that count as magnetic here are half of the V.", "Band gap (optB86b-vdW): none, so it is a metal. The density of states at the Fermi level, averaged over about 0.1 eV, is 0.60 per eV per atom. Its spin polarisation is 11%, in favour of the majority spin. It isn't a half-metal: the minority spin has a gap of 0.31 eV, but the Fermi level lies 0.20 eV below it."]}, "run_times": {"this_calculation": ["The learned potential PET-OMat, first guess at the structure, which DFT may not use (36 atoms): 14 s on 4 vCPUs (Intel Xeon).", "VASP, optB86b-vdW single point, 25 runs: from 4.1 min (36 atoms, 50 k-points, light settings) to 57 min (36 atoms, 50 k-points, spin-polarised, light settings) on 32 vCPUs, summing to 6.5 h.", "The learned potential PET-OMat, finite-difference Hessian to precondition DFT's relaxation, 7 runs (36 atoms): 10 to 24 s each on 4 vCPUs, summing to 1.8 min.", "VASP, optB86b-vdW relaxation, 7 runs (36 atoms, spin-polarised): from 43 min (54 k-points, 3 steps) to 4.0 h (81 k-points, 10 steps) on 32 vCPUs, summing to 13 h.", "VASP, optB86b-vdW single point with band energies (36 atoms, 120 k-points, bands at 149 k-points, spin-polarised): 1.7 h on 32 vCPUs (AMD EPYC).", "Together these used 675 vCPU-hours."]}}